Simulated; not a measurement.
{"formula": "Fe3Ga", "space_group": "I4/mmm", "property": "Bader charges", "method": {"name": "r²SCAN, with Bader's analysis of the density", "program": "our DFT code", "known_error": "In our tests on over 100 crystals, our DFT code's and VASP's mean charges of an element differed by 0.01 e in the median, and by about 0.3 e at most, in perchlorates, where our DFT code's match a calculation with all the electrons."}, "notes": ["A Bader charge is not an oxidation state: in a salt it's usually smaller, and in an alloy it also counts how the atoms share the space.", "Our own script averages the atoms' charges, and gives any maximum of the density on a bond between two like atoms of a non-metal or metalloid to those atoms.", "Electrons between the atoms, as in an electride, count as an atom's unless the density has a maximum there.", "The remaining notes are on the crystal's structure and ground state.", "r²SCAN puts the magnetic metals Cr, Fe and Co too low in energy beside many of their compounds, so one that has been made can seem unstable, most of all where that element is among its competing phases.", "r²SCAN can give a metal moments that are too large, or that the real one lacks, and can choose the wrong order."], "structure": {"cell": {"a": 3.822, "c": 6.654}, "sites": [["Fe", "2a", 0, 0, 0], ["Fe", "4d", 0, 0.5, 0.25], ["Ga", "2b", 0, 0, 0.5]], "relaxed_in": "r²SCAN", "starting_structure": "a calculated one from the Open Quantum Materials Database"}, "values": {"mean_charges_e": {"Fe": 0.03, "Ga": -0.08}, "mean_basin_volumes_Å3": {"Fe": 11.9, "Ga": 13.0}}, "ground_state": {"method": "r²SCAN", "program": "our DFT code", "energy_above_hull_meV_per_atom": 40, "magnetic_order": "ferromagnetic"}, "notes_on_the_results": {"notes": ["The remaining notes are on the crystal's structure and ground state.", "The crystal lies 40 meV per atom above another structure of this formula, a measured one (COD 1525358) in space group Pm-3m."]}, "run_times": {"this_property": ["Our DFT code, r²SCAN single point with Bader charges (4 atoms, 4,500 k-points, spin-polarised): 60 s on 4 vCPUs (AMD EPYC)."]}}